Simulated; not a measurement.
{"formula": "Ba7Ge6", "space_group": "Pnma", "property": "surface energy and work function", "of": {"face": "(0 0 1)", "termination": "2 Ba (out of 6 Ba), with 4 Ba (out of 6 Ba) at 1.23 Å, Ge at 1.86 Å, Ge at 2.13 Å and BaGe4 at 2.61 Å beneath it as cut"}, "method": {"name": "r²SCAN on a slab", "program": "dft", "known_error": "In our r²SCAN tests, work functions were 0.2 eV too low on average and up to 0.7 (37 faces of 16 crystals), and five elements' mean surface energies within 21% of measurement; compounds' are untested."}, "notes": ["The surface stress is rough: in our test on one face of a metal, it went from 0.8 to 1.9 N/m with the mesh and the thickness.", "The cut isn't flat, but goes round some atoms.", "The slab is bare and stoichiometric. A learned potential (PET-OMat) chose its cut and starting positions, from which r²SCAN relaxed it, with its middle held. A reconstruction may have been missed, and no other thickness was tried."], "caution": "Some of these results are doubtful; see the notes after them.", "values": {"surface_energy_J_per_m2": 0.75, "work_function_eV": 2.46, "tensile_surface_stress_averaged_over_directions_N_per_m": 0.6, "outer_atoms_move_out_from_slab_middle_A": {"Ba": {"least": -0.49, "greatest": -0.13}}}, "structure": {"cell": {"a": 8.187, "b": 24.761, "c": 9.043}, "sites": [["Ba", "4c", 0.215, 0.25, 0.0329], ["Ba", "8d", 0.0412, 0.1619, 0.6822], ["Ba", "8d", 0.1142, 0.6411, 0.8134], ["Ba", "8d", 0.1569, 0.5186, 0.1775], ["Ge", "4c", 0.1175, 0.25, 0.388], ["Ge", "4c", 0.3353, 0.25, 0.5828], ["Ge", "8d", 0.0064, 0.55, 0.5339], ["Ge", "8d", 0.216, 0.0951, 0.9759]], "relaxed_in": "r²SCAN", "starting_structure": "a calculated one from the Materials Project", "slab": {"atoms": 104, "thickness_A": 18.1, "surface_cell": {"a": 8.19, "b": 24.76, "gamma": 90.0}}}, "ground_state": {"method": "r²SCAN", "program": "dft", "energy_above_hull_meV_per_atom": 10, "magnetic_order": "none"}, "notes_on_the_results": {"notes": ["Relaxing moves Ge atoms by up to 2.4 Å, so the values are of a face that has rearranged, and may no longer end as it was cut.", "The cut breaks 17.8 Ba–Ge (3.31 to 3.85 Å) and 11.8 Ba–Ba (3.96 to 4.49 Å) bonds per nm², besides 2.0 Ba–Ge (4.16 to 4.19 Å) contacts, for the two new faces together.", "Another cut of this face gives 0.65 J/m²."]}, "run_times": {"this_property": ["The learned potential PET-OMat, first guess at the structure, which DFT may not use (52 atoms): 11 s on 4 vCPUs (Intel Xeon).", "The learned potential PET-OMat, screening and relaxations of candidate slabs, 3 runs (at most 112 atoms): from 67 s (1 face) to 10 min (12 faces) on 16 vCPUs, summing to 13 min.", "r²SCAN relaxation in a fixed cell, 6 runs (cell with vacuum): from 2.9 min (52 atoms, 20 k-points, 7 steps) to 21 min (104 atoms, 10 k-points, 17 steps) on 16 vCPUs (AMD EPYC), summing to 45 min.", "r²SCAN single point, 10 runs: from 82 s (52 atoms, 126 k-points) to 5.9 min (104 atoms, 21 k-points, cell with vacuum) on 16 vCPUs (AMD EPYC), summing to 33 min.", "Together these used 24 vCPU-hours.", "These runs were for 6 cuts of its faces together."]}}